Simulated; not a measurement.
{"material": "amorphous Ta₀.₇Si₀.₃O₂.₀₁N₀.₂₂ on GaN", "family": "amorphous insulators on GaN and silicon carbide", "design": {"channel": "GaN", "host": "Ta", "guest": "Si", "share": 0.3, "nitrogen": 0.1}, "what": "one periodic stack of amorphous Ta₀.₇Si₀.₃O₂.₀₁N₀.₂₂ and GaN(0001), with two interfaces", "formula": "Ga120Ta23H18N129O73Si10", "method": "Quenched from the melt with the learned potential PET-MAD, and partly relaxed in r²SCAN with the channel's inner planes held. The barriers use this stack's line-up, HSE06 edges for the channel, and dielectric-dependent PBE0 edges for the vibrating glass. The channel is two mirrored halves, whose backs are capped with hydrogen and face each other across a gap.", "check_against_measurements": {"summary": "Barriers for holes were compared with 18 photoemission values from three groups, mostly of simple oxides on GaN. A change of insulator within one group's values was 0.63 eV off, against 1.03 eV for predicting no change, but among the metal oxides alone it was hardly better than predicting no change. Barriers for electrons failed the same check (1.6 eV off, no better than no change), and oxynitrides, the interface's own dipole and the other properties are unchecked.", "properties": {"barrier for holes": {"bar": "missed, with an error in a change of 0.63 eV, where 0.5 was allowed and predicting no change gives 1.03", "least_change_taken_as_resolved": "0.65 eV"}}, "failed": {"barrier for electrons": "an error in a change of 1.63 eV, against a bar of 0.50 and 1.60 for predicting no change"}}, "known_limit": "Against 12 measured cases on GaN and SiC, ten of this method's conduction edges were within about 0.8 eV, as often high as low. MgO's was about 3 eV too low, and that of an oxide of Al and Ti 1.5 eV too high. So a change in the barrier for electrons between insulators was no better than predicting none.", "caveats": ["By our own rule, a cell is partly crystallised if its cations' strongest Bragg peak is over half a perfect crystal's. Glassy ones have 0.15 to 0.4 of it, and some lie between.", "The hybrid's gaps of these glasses can miss those of real films by about 2 eV either way. Silica's is 9.9 eV against a measured 8.9 (Afanas'ev and Stesmans, 2000), and MgO's barriers on GaN are 2.3 eV for holes and 0.1 for electrons, against a measured 1.2 and 2.8 (Supardan and colleagues, 2019)."], "against_photoemission": "This very pair wasn't compared. In the check's Ta₂O₅ on GaN, the insulator's conduction edge over the channel's valence edge is 0.78 eV above one group's measured value, and the barrier for holes is 0.44 eV above one group's measured value. Nitrogen moves the valence edge, and this design may miss by another amount.", "quench_ps": 13.8, "partly_crystallised": false, "strongest_bragg_peak_of_the_cations": 0.219, "barriers_ev": {"electrons": 2.216, "holes": 0.201}, "r2scan_gap_at_one_k_point_ev": 1.445, "largest_force_left_ev_angstrom": 0.081, "structure_from_learned_potential": {"lattice_angstrom": [[9.567, 5.524, 0.0], [-9.567, 5.524, 0.0], [0.0, 0.0, 46.824]], "sites_fractional": [["Ga", 0.0019, 0.5023, 0.5954], ["Ga", 0.1664, 0.8333, 0.5982], ["Ga", 0.9946, 0.0011, 0.6011], ["Ga", 0.1635, 0.3343, 0.5978], ["Ga", 0.3301, 0.6658, 0.5981], ["Ga", 0.3274, 0.1632, 0.5998], ["Ga", 0.4854, 0.4944, 0.6089], ["Ga", 0.6636, 0.8397, 0.6008], ["Ga", 0.4963, 0.0005, 0.5965], ["Ga", 0.6672, 0.3302, 0.5994], ["Ga", 0.8284, 0.6673, 0.593], ["Ga", 0.8376, 0.1688, 0.5966], ["N", 0.1656, 0.6691, 0.584], ["N", 0.3296, 0.0004, 0.5838], ["N", 0.1612, 0.1643, 0.5859], ["N", 0.3365, 0.4994, 0.5854], ["N", 0.4973, 0.8338, 0.5852], ["N", 0.5004, 0.3362, 0.5899], ["N", 0.6571, 0.6638, 0.5901], ["N", 0.8308, 0.9996, 0.5846], ["N", 0.6687, 0.1683, 0.585], ["N", 0.8267, 0.4993, 0.5847], ["N", 0.9967, 0.8344, 0.5861], ["N", 0.9989, 0.3345, 0.583], ["Ga", 0.1676, 0.6676, 0.543], ["Ga", 0.3328, 0.0005, 0.5431], ["Ga", 0.1656, 0.1661, 0.5442], ["Ga", 0.3346, 0.4997, 0.5444], ["Ga", 0.4996, 0.8332, 0.5437], ["Ga", 0.4996, 0.3348, 0.5456], ["Ga", 0.6618, 0.6655, 0.5448], ["Ga", 0.8334, 0.9997, 0.5436], ["Ga", 0.6672, 0.1671, 0.5432], ["Ga", 0.8321, 0.4985, 0.5426], ["Ga", 0.0014, 0.8355, 0.5435], ["Ga", 0.0005, 0.333, 0.5424], ["N", 0.0, 0.5, 0.5301], ["N", 0.1667, 0.8333, 0.5301], ["N", 0.0, 0.0, 0.5301], ["N", 0.1667, 0.3333, 0.5301], ["N", 0.3333, 0.6667, 0.5301], ["N", 0.3333, 0.1667, 0.5301], ["N", 0.5, 0.5, 0.5301], ["N", 0.6667, 0.8333, 0.5301], ["N", 0.5, 0.0, 0.5301], ["N", 0.6667, 0.3333, 0.5301], ["N", 0.8333, 0.6667, 0.5301], ["N", 0.8333, 0.1667, 0.5301], ["Ga", 0.0, 0.5, 0.4883], ["Ga", 0.1667, 0.8333, 0.4883], ["Ga", 0.0, 0.0, 0.4883], ["Ga", 0.1667, 0.3333, 0.4883], ["Ga", 0.3333, 0.6667, 0.4883], ["Ga", 0.3333, 0.1667, 0.4883], ["Ga", 0.5, 0.5, 0.4883], ["Ga", 0.6667, 0.8333, 0.4883], ["Ga", 0.5, 0.0, 0.4883], ["Ga", 0.6667, 0.3333, 0.4883], ["Ga", 0.8333, 0.6667, 0.4883], ["Ga", 0.8333, 0.1667, 0.4883], ["N", 0.1667, 0.6667, 0.4746], ["N", 0.3333, 1.0, 0.4746], ["N", 0.1667, 0.1667, 0.4746], ["N", 0.3333, 0.5, 0.4746], ["N", 0.5, 0.8333, 0.4746], ["N", 0.5, 0.3333, 0.4746], ["N", 0.6667, 0.6667, 0.4746], ["N", 0.8333, 1.0, 0.4746], ["N", 0.6667, 0.1667, 0.4746], ["N", 0.8333, 0.5, 0.4746], ["N", 0.0, 0.8333, 0.4746], ["N", 1.0, 0.3333, 0.4746], ["Ga", 0.1667, 0.6667, 0.4328], ["Ga", 0.3333, 1.0, 0.4328], ["Ga", 0.1667, 0.1667, 0.4328], ["Ga", 0.3333, 0.5, 0.4328], ["Ga", 0.5, 0.8333, 0.4328], ["Ga", 0.5, 0.3333, 0.4328], ["Ga", 0.6667, 0.6667, 0.4328], ["Ga", 0.8333, 1.0, 0.4328], ["Ga", 0.6667, 0.1667, 0.4328], ["Ga", 0.8333, 0.5, 0.4328], ["Ga", 0.0, 0.8333, 0.4328], ["Ga", 1.0, 0.3333, 0.4328], ["N", 0.0, 0.5, 0.4191], ["N", 0.1667, 0.8333, 0.4191], ["N", 0.0, 0.0, 0.4191], ["N", 0.1667, 0.3333, 0.4191], ["N", 0.3333, 0.6667, 0.4191], ["N", 0.3333, 0.1667, 0.4191], ["N", 0.5, 0.5, 0.4191], ["N", 0.6667, 0.8333, 0.4191], ["N", 0.5, 0.0, 0.4191], ["N", 0.6667, 0.3333, 0.4191], ["N", 0.8333, 0.6667, 0.4191], ["N", 0.8333, 0.1667, 0.4191], ["Ga", 0.0, 0.5, 0.3773], ["Ga", 0.1667, 0.8333, 0.3773], ["Ga", 0.0, 0.0, 0.3773], ["Ga", 0.1667, 0.3333, 0.3773], ["Ga", 0.3333, 0.6667, 0.3773], ["Ga", 0.3333, 0.1667, 0.3773], ["Ga", 0.5, 0.5, 0.3773], ["Ga", 0.6667, 0.8333, 0.3773], ["Ga", 0.5, 0.0, 0.3773], ["Ga", 0.6667, 0.3333, 0.3773], ["Ga", 0.8333, 0.6667, 0.3773], ["Ga", 0.8333, 0.1667, 0.3773], ["N", 0.1667, 0.6667, 0.3637], ["N", 0.3333, 1.0, 0.3637], ["N", 0.1667, 0.1667, 0.3637], ["N", 0.3333, 0.5, 0.3637], ["N", 0.5, 0.8333, 0.3637], ["N", 0.5, 0.3333, 0.3637], ["N", 0.6667, 0.6667, 0.3637], ["N", 0.8333, 1.0, 0.3637], ["N", 0.6667, 0.1667, 0.3637], ["N", 0.8333, 0.5, 0.3637], ["N", 0.0, 0.8333, 0.3637], ["N", 1.0, 0.3333, 0.3637], ["H", 0.3333, 1.0, 0.3419], ["H", 0.1667, 0.1667, 0.3419], ["H", 0.3333, 0.5, 0.3419], ["H", 0.5, 0.8333, 0.3419], ["H", 0.6667, 0.6667, 0.3419], ["H", 0.6667, 0.1667, 0.3419], ["H", 0.8333, 0.5, 0.3419], ["H", 0.0, 0.8333, 0.3419], ["H", 1.0, 0.3333, 0.3419], ["Ga", 0.0018, 0.4995, 0.0034], ["Ga", 0.1654, 0.8383, 0.9997], ["Ga", 0.9937, 0.9945, 0.0034], ["Ga", 0.1658, 0.3344, 0.0024], ["Ga", 0.3312, 0.6679, 0.998], ["Ga", 0.3292, 0.1692, 0.9965], ["Ga", 0.5009, 0.4986, 0.001], ["Ga", 0.6687, 0.8278, 0.0023], ["Ga", 0.5005, 0.998, 0.0032], ["Ga", 0.6729, 0.3352, 0.9995], ["Ga", 0.8368, 0.6645, 0.9991], ["Ga", 0.8317, 0.1607, 0.999], ["N", 0.1708, 0.6733, 0.0134], ["N", 0.3373, 0.0062, 0.0124], ["N", 0.1658, 0.1659, 0.0135], ["N", 0.3353, 0.5049, 0.0136], ["N", 0.4976, 0.8301, 0.0131], ["N", 0.4998, 0.3281, 0.0121], ["N", 0.6692, 0.6615, 0.0139], ["N", 0.8301, 0.9981, 0.0155], ["N", 0.6667, 0.1645, 0.0128], ["N", 0.8343, 0.4997, 0.0151], ["N", 0.998, 0.8293, 0.0149], ["N", 0.995, 0.327, 0.0143], ["Ga", 0.1682, 0.6685, 0.0554], ["Ga", 0.3333, 0.0015, 0.0552], ["Ga", 0.1674, 0.1666, 0.0556], ["Ga", 0.3342, 0.5016, 0.0555], ["Ga", 0.4991, 0.832, 0.0557], ["Ga", 0.4998, 0.3316, 0.0547], ["Ga", 0.6678, 0.6656, 0.0556], ["Ga", 0.8331, 0.0005, 0.0564], ["Ga", 0.6678, 0.1674, 0.0554], ["Ga", 0.8331, 0.5005, 0.056], ["Ga", 0.9993, 0.8316, 0.056], ["Ga", 0.9986, 0.3316, 0.0559], ["N", 0.0, 0.5, 0.0691], ["N", 0.1667, 0.8333, 0.0691], ["N", 0.0, 0.0, 0.0691], ["N", 0.1667, 0.3333, 0.0691], ["N", 0.3333, 0.6667, 0.0691], ["N", 0.3333, 0.1667, 0.0691], ["N", 0.5, 0.5, 0.0691], ["N", 0.6667, 0.8333, 0.0691], ["N", 0.5, 0.0, 0.0691], ["N", 0.6667, 0.3333, 0.0691], ["N", 0.8333, 0.6667, 0.0691], ["N", 0.8333, 0.1667, 0.0691], ["Ga", 0.0, 0.5, 0.1109], ["Ga", 0.1667, 0.8333, 0.1109], ["Ga", 0.0, 0.0, 0.1109], ["Ga", 0.1667, 0.3333, 0.1109], ["Ga", 0.3333, 0.6667, 0.1109], ["Ga", 0.3333, 0.1667, 0.1109], ["Ga", 0.5, 0.5, 0.1109], ["Ga", 0.6667, 0.8333, 0.1109], ["Ga", 0.5, 0.0, 0.1109], ["Ga", 0.6667, 0.3333, 0.1109], ["Ga", 0.8333, 0.6667, 0.1109], ["Ga", 0.8333, 0.1667, 0.1109], ["N", 0.1667, 0.6667, 0.1246], ["N", 0.3333, 1.0, 0.1246], ["N", 0.1667, 0.1667, 0.1246], ["N", 0.3333, 0.5, 0.1246], ["N", 0.5, 0.8333, 0.1246], ["N", 0.5, 0.3333, 0.1246], ["N", 0.6667, 0.6667, 0.1246], ["N", 0.8333, 1.0, 0.1246], ["N", 0.6667, 0.1667, 0.1246], ["N", 0.8333, 0.5, 0.1246], ["N", 0.0, 0.8333, 0.1246], ["N", 1.0, 0.3333, 0.1246], ["Ga", 0.1667, 0.6667, 0.1664], ["Ga", 0.3333, 1.0, 0.1664], ["Ga", 0.1667, 0.1667, 0.1664], ["Ga", 0.3333, 0.5, 0.1664], ["Ga", 0.5, 0.8333, 0.1664], ["Ga", 0.5, 0.3333, 0.1664], ["Ga", 0.6667, 0.6667, 0.1664], ["Ga", 0.8333, 1.0, 0.1664], ["Ga", 0.6667, 0.1667, 0.1664], ["Ga", 0.8333, 0.5, 0.1664], ["Ga", 0.0, 0.8333, 0.1664], ["Ga", 1.0, 0.3333, 0.1664], ["N", 0.0, 0.5, 0.1801], ["N", 0.1667, 0.8333, 0.1801], ["N", 0.0, 0.0, 0.1801], ["N", 0.1667, 0.3333, 0.1801], ["N", 0.3333, 0.6667, 0.1801], ["N", 0.3333, 0.1667, 0.1801], ["N", 0.5, 0.5, 0.1801], ["N", 0.6667, 0.8333, 0.1801], ["N", 0.5, 0.0, 0.1801], ["N", 0.6667, 0.3333, 0.1801], ["N", 0.8333, 0.6667, 0.1801], ["N", 0.8333, 0.1667, 0.1801], ["Ga", 0.0, 0.5, 0.2219], ["Ga", 0.1667, 0.8333, 0.2219], ["Ga", 0.0, 0.0, 0.2219], ["Ga", 0.1667, 0.3333, 0.2219], ["Ga", 0.3333, 0.6667, 0.2219], ["Ga", 0.3333, 0.1667, 0.2219], ["Ga", 0.5, 0.5, 0.2219], ["Ga", 0.6667, 0.8333, 0.2219], ["Ga", 0.5, 0.0, 0.2219], ["Ga", 0.6667, 0.3333, 0.2219], ["Ga", 0.8333, 0.6667, 0.2219], ["Ga", 0.8333, 0.1667, 0.2219], ["N", 0.1667, 0.6667, 0.2355], ["N", 0.3333, 1.0, 0.2355], ["N", 0.1667, 0.1667, 0.2355], ["N", 0.3333, 0.5, 0.2355], ["N", 0.5, 0.8333, 0.2355], ["N", 0.5, 0.3333, 0.2355], ["N", 0.6667, 0.6667, 0.2355], ["N", 0.8333, 1.0, 0.2355], ["N", 0.6667, 0.1667, 0.2355], ["N", 0.8333, 0.5, 0.2355], ["N", 0.0, 0.8333, 0.2355], ["N", 1.0, 0.3333, 0.2355], ["H", 0.3333, 1.0, 0.2573], ["H", 0.1667, 0.1667, 0.2573], ["H", 0.3333, 0.5, 0.2573], ["H", 0.5, 0.8333, 0.2573], ["H", 0.6667, 0.6667, 0.2573], ["H", 0.6667, 0.1667, 0.2573], ["H", 0.8333, 0.5, 0.2573], ["H", 0.0, 0.8333, 0.2573], ["H", 1.0, 0.3333, 0.2573], ["O", 0.1206, 0.5067, 0.7749], ["O", 0.7325, 0.3546, 0.9621], ["Si", 0.6495, 0.8098, 0.7173], ["O", 0.8598, 0.6422, 0.96], ["O", 0.5656, 0.1956, 0.8029], ["Ta", 0.3346, 0.1451, 0.8355], ["O", 0.3147, 0.6773, 0.9554], ["Ta", 0.4833, 0.0012, 0.7121], ["O", 0.2895, 0.2747, 0.6998], ["O", 0.1293, 0.7543, 0.8688], ["O", 0.25, 0.6388, 0.7293], ["O", 0.782, 0.1199, 0.8293], ["O", 0.3144, 0.647, 0.6362], ["O", 0.1716, 0.8454, 0.6368], ["Si", 0.8844, 0.3482, 0.6504], ["O", 0.5288, 0.9413, 0.9493], ["O", 0.7082, 0.2998, 0.6439], ["O", 0.6029, 0.1894, 0.7267], ["O", 0.6738, 0.0827, 0.677], ["O", 0.7217, 0.8108, 0.8064], ["Ta", 0.7443, 0.2599, 0.8162], ["O", 0.9735, 0.1058, 0.7951], ["Ta", 0.4132, 0.3804, 0.9293], ["O", 0.8773, 0.7257, 0.8347], ["N", 0.1903, 0.1842, 0.8455], ["O", 0.1557, 0.3651, 0.6353], ["Si", 0.7726, 0.7931, 0.8378], ["N", 0.0218, 0.7135, 0.7569], ["Ta", 0.636, 0.2751, 0.8896], ["Ta", 0.5841, 0.394, 0.7888], ["O", 0.4529, 0.1577, 0.8646], ["Ta", 0.9028, 0.1605, 0.9114], ["O", 0.3039, 0.8564, 0.9157], ["O", 0.7543, 0.9695, 0.916], ["O", 0.9483, 0.9907, 0.639], ["Si", 0.2838, 0.5005, 0.6503], ["O", 0.3549, 0.5266, 0.8526], ["O", 0.5631, 0.667, 0.6994], ["O", 0.7083, 0.1749, 0.9043], ["O", 0.5581, 0.5255, 0.9064], ["O", 0.2875, 0.1863, 0.956], ["Ta", 0.2705, 0.3759, 0.8273], ["Ta", 0.9634, 0.1321, 0.8356], ["O", 0.046, 0.632, 0.8099], ["O", 0.6687, 0.8213, 0.9639], ["O", 0.0822, 0.7091, 0.6986], ["Ta", 0.0995, 0.5487, 0.703], ["O", 0.4781, 0.1451, 0.6799], ["Si", 0.1446, 0.7771, 0.9037], ["Si", 0.6079, 0.3369, 0.7315], ["O", 0.0806, 0.2472, 0.7425], ["N", 0.4651, 0.7473, 0.9052], ["Ta", 0.4452, 0.4686, 0.6944], ["O", 0.946, 0.3855, 0.6816], ["Ta", 0.0641, 0.7697, 0.8328], ["Ta", 0.2803, 0.9925, 0.6614], ["O", 0.4899, 0.4737, 0.9625], ["O", 0.0246, 0.5089, 0.9649], ["O", 0.5624, 0.8929, 0.7228], ["Ta", 0.114, 0.1463, 0.7138], ["Ta", 0.0375, 0.2945, 0.781], ["Si", 0.5932, 0.144, 0.6583], ["O", 0.7304, 0.326, 0.8538], ["Ta", 0.1246, 0.8492, 0.7293], ["N", 0.4347, 0.4841, 0.6501], ["O", 0.1637, 0.9894, 0.6906], ["O", 0.9656, 0.4892, 0.6328], ["O", 0.1779, 0.9076, 0.9637], ["O", 0.8029, 0.1115, 0.9604], ["O", 0.8859, 0.9444, 0.8499], ["N", 0.8697, 0.3031, 0.7828], ["O", 0.9746, 0.4687, 0.7325], ["O", 0.9803, 0.3549, 0.9226], ["Si", 0.6228, 0.7268, 0.7792], ["N", 0.4287, 0.3258, 0.8167], ["O", 0.4886, 0.0414, 0.634], ["O", 0.6101, 0.5717, 0.7833], ["O", 0.0845, 0.8831, 0.9101], ["O", 0.2681, 0.3998, 0.7858], ["O", 0.77, 0.4514, 0.9062], ["O", 0.8672, 0.1994, 0.6372], ["O", 0.7022, 0.7907, 0.7485], ["O", 0.2425, 0.5021, 0.6839], ["O", 0.7415, 0.4435, 0.7512], ["O", 0.9447, 0.1942, 0.8742], ["O", 0.1748, 0.3742, 0.9641], ["O", 0.9944, 0.1419, 0.6865], ["Ta", 0.8233, 0.0172, 0.6623], ["Ta", 0.9405, 0.5217, 0.7708], ["N", 0.463, 0.7076, 0.7786], ["O", 0.069, 0.6217, 0.9177], ["O", 0.643, 0.7077, 0.8593], ["O", 0.7768, 0.9052, 0.6957], ["O", 0.6768, 0.8943, 0.6379], ["Ta", 0.4817, 0.6158, 0.8846], ["Si", 0.6886, 0.9561, 0.9474], ["Si", 0.4055, 0.808, 0.9306], ["O", 0.3617, 0.8917, 0.6828], ["O", 0.4851, 0.2691, 0.9143], ["O", 0.0674, 0.9827, 0.7376], ["O", 0.3851, 0.4897, 0.7326], ["N", 0.293, 0.4506, 0.9121], ["N", 0.0789, 0.3347, 0.8242], ["Ta", 0.1676, 0.4828, 0.9357], ["O", 0.3234, 0.9439, 0.7363], ["O", 0.971, 0.9663, 0.9647], ["O", 0.0524, 0.1292, 0.9205], ["O", 0.484, 0.3027, 0.7554], ["Ta", 0.3151, 0.5647, 0.7595], ["Ta", 0.1189, 0.0121, 0.9411], ["Ta", 0.8732, 0.5025, 0.9411], ["O", 0.2109, 0.9503, 0.8215], ["O", 0.7756, 0.4572, 0.8028], ["O", 0.3003, 0.1385, 0.6379], ["O", 0.5795, 0.4149, 0.7045]]}, "structure_after_r2scan": {"lattice_angstrom": [[9.567, 5.524, 0.0], [-9.567, 5.524, 0.0], [0.0, 0.0, 46.824]], "sites_fractional": [["Ga", 0.0036, 0.5021, 0.5956], ["Ga", 0.1685, 0.8332, 0.5985], ["Ga", 0.9965, 0.0011, 0.6012], ["Ga", 0.1658, 0.3351, 0.5982], ["Ga", 0.3321, 0.6656, 0.5985], ["Ga", 0.3299, 0.1634, 0.6003], ["Ga", 0.4882, 0.4948, 0.6086], ["Ga", 0.666, 0.8399, 0.6012], ["Ga", 0.4986, 0.0004, 0.5968], ["Ga", 0.6693, 0.3303, 0.5998], ["Ga", 0.8308, 0.6675, 0.5936], ["Ga", 0.8398, 0.169, 0.597], ["N", 0.1673, 0.6689, 0.5841], ["N", 0.3321, 0.0008, 0.584], ["N", 0.164, 0.165, 0.5862], ["N", 0.3382, 0.4998, 0.5853], ["N", 0.4994, 0.8338, 0.5854], ["N", 0.5024, 0.3359, 0.5896], ["N", 0.6598, 0.6647, 0.5896], ["N", 0.8328, 0.0003, 0.5847], ["N", 0.6707, 0.1686, 0.5851], ["N", 0.8284, 0.4993, 0.5849], ["N", 0.999, 0.8347, 0.5861], ["N", 0.0008, 0.3347, 0.5831], ["Ga", 0.1679, 0.6677, 0.5432], ["Ga", 0.3331, 0.0006, 0.5434], ["Ga", 0.1661, 0.1664, 0.5445], ["Ga", 0.3346, 0.4998, 0.5445], ["Ga", 0.4999, 0.8331, 0.544], ["Ga", 0.5, 0.3348, 0.5458], ["Ga", 0.6621, 0.6656, 0.5451], ["Ga", 0.8335, 0.9998, 0.5438], ["Ga", 0.6675, 0.1671, 0.5435], ["Ga", 0.8322, 0.4986, 0.5429], ["Ga", 0.0015, 0.8356, 0.5437], ["Ga", 0.0007, 0.333, 0.5426], ["N", 0.0, 0.5, 0.5301], ["N", 0.1667, 0.8333, 0.5301], ["N", 0.0, 0.0, 0.5301], ["N", 0.1667, 0.3333, 0.5301], ["N", 0.3333, 0.6667, 0.5301], ["N", 0.3333, 0.1667, 0.5301], ["N", 0.5, 0.5, 0.5301], ["N", 0.6667, 0.8333, 0.5301], ["N", 0.5, 0.0, 0.5301], ["N", 0.6667, 0.3333, 0.5301], ["N", 0.8333, 0.6667, 0.5301], ["N", 0.8333, 0.1667, 0.5301], ["Ga", 0.0, 0.5, 0.4883], ["Ga", 0.1667, 0.8333, 0.4883], ["Ga", 0.0, 0.0, 0.4883], ["Ga", 0.1667, 0.3333, 0.4883], ["Ga", 0.3333, 0.6667, 0.4883], ["Ga", 0.3333, 0.1667, 0.4883], ["Ga", 0.5, 0.5, 0.4883], ["Ga", 0.6667, 0.8333, 0.4883], ["Ga", 0.5, 0.0, 0.4883], ["Ga", 0.6667, 0.3333, 0.4883], ["Ga", 0.8333, 0.6667, 0.4883], ["Ga", 0.8333, 0.1667, 0.4883], ["N", 0.1667, 0.6667, 0.4746], ["N", 0.3333, 1.0, 0.4746], ["N", 0.1667, 0.1667, 0.4746], ["N", 0.3333, 0.5, 0.4746], ["N", 0.5, 0.8333, 0.4746], ["N", 0.5, 0.3333, 0.4746], ["N", 0.6667, 0.6667, 0.4746], ["N", 0.8333, 1.0, 0.4746], ["N", 0.6667, 0.1667, 0.4746], ["N", 0.8333, 0.5, 0.4746], ["N", 0.0, 0.8333, 0.4746], ["N", 1.0, 0.3333, 0.4746], ["Ga", 0.1667, 0.6667, 0.4328], ["Ga", 0.3333, 1.0, 0.4328], ["Ga", 0.1667, 0.1667, 0.4328], ["Ga", 0.3333, 0.5, 0.4328], ["Ga", 0.5, 0.8333, 0.4328], ["Ga", 0.5, 0.3333, 0.4328], ["Ga", 0.6667, 0.6667, 0.4328], ["Ga", 0.8333, 1.0, 0.4328], ["Ga", 0.6667, 0.1667, 0.4328], ["Ga", 0.8333, 0.5, 0.4328], ["Ga", 0.0, 0.8333, 0.4328], ["Ga", 1.0, 0.3333, 0.4328], ["N", 0.0, 0.5, 0.4191], ["N", 0.1667, 0.8333, 0.4191], ["N", 0.0, 0.0, 0.4191], ["N", 0.1667, 0.3333, 0.4191], ["N", 0.3333, 0.6667, 0.4191], ["N", 0.3333, 0.1667, 0.4191], ["N", 0.5, 0.5, 0.4191], ["N", 0.6667, 0.8333, 0.4191], ["N", 0.5, 0.0, 0.4191], ["N", 0.6667, 0.3333, 0.4191], ["N", 0.8333, 0.6667, 0.4191], ["N", 0.8333, 0.1667, 0.4191], ["Ga", 0.0, 0.5, 0.3773], ["Ga", 0.1667, 0.8333, 0.3773], ["Ga", 0.0, 0.0, 0.3773], ["Ga", 0.1667, 0.3333, 0.3773], ["Ga", 0.3333, 0.6667, 0.3773], ["Ga", 0.3333, 0.1667, 0.3773], ["Ga", 0.5, 0.5, 0.3773], ["Ga", 0.6667, 0.8333, 0.3773], ["Ga", 0.5, 0.0, 0.3773], ["Ga", 0.6667, 0.3333, 0.3773], ["Ga", 0.8333, 0.6667, 0.3773], ["Ga", 0.8333, 0.1667, 0.3773], ["N", 0.1667, 0.6667, 0.3637], ["N", 0.3333, 1.0, 0.3637], ["N", 0.1667, 0.1667, 0.3637], ["N", 0.3333, 0.5, 0.3637], ["N", 0.5, 0.8333, 0.3637], ["N", 0.5, 0.3333, 0.3637], ["N", 0.6667, 0.6667, 0.3637], ["N", 0.8333, 1.0, 0.3637], ["N", 0.6667, 0.1667, 0.3637], ["N", 0.8333, 0.5, 0.3637], ["N", 0.0, 0.8333, 0.3637], ["N", 1.0, 0.3333, 0.3637], ["H", 0.3333, 1.0, 0.3419], ["H", 0.1667, 0.1667, 0.3419], ["H", 0.3333, 0.5, 0.3419], ["H", 0.5, 0.8333, 0.3419], ["H", 0.6667, 0.6667, 0.3419], ["H", 0.6667, 0.1667, 0.3419], ["H", 0.8333, 0.5, 0.3419], ["H", 0.0, 0.8333, 0.3419], ["H", 1.0, 0.3333, 0.3419], ["Ga", 0.0018, 0.4994, 0.003], ["Ga", 0.1659, 0.8385, 0.9993], ["Ga", 0.9951, 0.995, 0.003], ["Ga", 0.1665, 0.3349, 0.0018], ["Ga", 0.332, 0.6681, 0.9976], ["Ga", 0.3302, 0.1692, 0.9961], ["Ga", 0.5015, 0.4988, 0.001], ["Ga", 0.6693, 0.8283, 0.0019], ["Ga", 0.5015, 0.9981, 0.0018], ["Ga", 0.6732, 0.3353, 0.9992], ["Ga", 0.8373, 0.6651, 0.9989], ["Ga", 0.8324, 0.1609, 0.999], ["N", 0.1712, 0.673, 0.0132], ["N", 0.3387, 0.0063, 0.0123], ["N", 0.1669, 0.1668, 0.0134], ["N", 0.3359, 0.5053, 0.0136], ["N", 0.4983, 0.8306, 0.013], ["N", 0.5004, 0.3284, 0.0123], ["N", 0.67, 0.6623, 0.0139], ["N", 0.8313, 0.9982, 0.0155], ["N", 0.6671, 0.1646, 0.0128], ["N", 0.8348, 0.5002, 0.015], ["N", 0.9985, 0.8295, 0.0149], ["N", 0.9959, 0.3274, 0.0143], ["Ga", 0.1682, 0.6686, 0.0551], ["Ga", 0.3339, 0.0017, 0.0548], ["Ga", 0.1675, 0.1668, 0.0553], ["Ga", 0.3341, 0.5017, 0.0553], ["Ga", 0.499, 0.8322, 0.0554], ["Ga", 0.4997, 0.3315, 0.0545], ["Ga", 0.668, 0.6658, 0.0554], ["Ga", 0.8332, 0.0004, 0.0562], ["Ga", 0.6673, 0.167, 0.0551], ["Ga", 0.8331, 0.5006, 0.0558], ["Ga", 0.9992, 0.8316, 0.0558], ["Ga", 0.9987, 0.3317, 0.0557], ["N", 0.0, 0.5, 0.0691], ["N", 0.1667, 0.8333, 0.0691], ["N", 0.0, 0.0, 0.0691], ["N", 0.1667, 0.3333, 0.0691], ["N", 0.3333, 0.6667, 0.0691], ["N", 0.3333, 0.1667, 0.0691], ["N", 0.5, 0.5, 0.0691], ["N", 0.6667, 0.8333, 0.0691], ["N", 0.5, 0.0, 0.0691], ["N", 0.6667, 0.3333, 0.0691], ["N", 0.8333, 0.6667, 0.0691], ["N", 0.8333, 0.1667, 0.0691], ["Ga", 0.0, 0.5, 0.1109], ["Ga", 0.1667, 0.8333, 0.1109], ["Ga", 0.0, 0.0, 0.1109], ["Ga", 0.1667, 0.3333, 0.1109], ["Ga", 0.3333, 0.6667, 0.1109], ["Ga", 0.3333, 0.1667, 0.1109], ["Ga", 0.5, 0.5, 0.1109], ["Ga", 0.6667, 0.8333, 0.1109], ["Ga", 0.5, 0.0, 0.1109], ["Ga", 0.6667, 0.3333, 0.1109], ["Ga", 0.8333, 0.6667, 0.1109], ["Ga", 0.8333, 0.1667, 0.1109], ["N", 0.1667, 0.6667, 0.1246], ["N", 0.3333, 1.0, 0.1246], ["N", 0.1667, 0.1667, 0.1246], ["N", 0.3333, 0.5, 0.1246], ["N", 0.5, 0.8333, 0.1246], ["N", 0.5, 0.3333, 0.1246], ["N", 0.6667, 0.6667, 0.1246], ["N", 0.8333, 1.0, 0.1246], ["N", 0.6667, 0.1667, 0.1246], ["N", 0.8333, 0.5, 0.1246], ["N", 0.0, 0.8333, 0.1246], ["N", 1.0, 0.3333, 0.1246], ["Ga", 0.1667, 0.6667, 0.1664], ["Ga", 0.3333, 1.0, 0.1664], ["Ga", 0.1667, 0.1667, 0.1664], ["Ga", 0.3333, 0.5, 0.1664], ["Ga", 0.5, 0.8333, 0.1664], ["Ga", 0.5, 0.3333, 0.1664], ["Ga", 0.6667, 0.6667, 0.1664], ["Ga", 0.8333, 1.0, 0.1664], ["Ga", 0.6667, 0.1667, 0.1664], ["Ga", 0.8333, 0.5, 0.1664], ["Ga", 0.0, 0.8333, 0.1664], ["Ga", 1.0, 0.3333, 0.1664], ["N", 0.0, 0.5, 0.1801], ["N", 0.1667, 0.8333, 0.1801], ["N", 0.0, 0.0, 0.1801], ["N", 0.1667, 0.3333, 0.1801], ["N", 0.3333, 0.6667, 0.1801], ["N", 0.3333, 0.1667, 0.1801], ["N", 0.5, 0.5, 0.1801], ["N", 0.6667, 0.8333, 0.1801], ["N", 0.5, 0.0, 0.1801], ["N", 0.6667, 0.3333, 0.1801], ["N", 0.8333, 0.6667, 0.1801], ["N", 0.8333, 0.1667, 0.1801], ["Ga", 0.0, 0.5, 0.2219], ["Ga", 0.1667, 0.8333, 0.2219], ["Ga", 0.0, 0.0, 0.2219], ["Ga", 0.1667, 0.3333, 0.2219], ["Ga", 0.3333, 0.6667, 0.2219], ["Ga", 0.3333, 0.1667, 0.2219], ["Ga", 0.5, 0.5, 0.2219], ["Ga", 0.6667, 0.8333, 0.2219], ["Ga", 0.5, 0.0, 0.2219], ["Ga", 0.6667, 0.3333, 0.2219], ["Ga", 0.8333, 0.6667, 0.2219], ["Ga", 0.8333, 0.1667, 0.2219], ["N", 0.1667, 0.6667, 0.2355], ["N", 0.3333, 1.0, 0.2355], ["N", 0.1667, 0.1667, 0.2355], ["N", 0.3333, 0.5, 0.2355], ["N", 0.5, 0.8333, 0.2355], ["N", 0.5, 0.3333, 0.2355], ["N", 0.6667, 0.6667, 0.2355], ["N", 0.8333, 1.0, 0.2355], ["N", 0.6667, 0.1667, 0.2355], ["N", 0.8333, 0.5, 0.2355], ["N", 0.0, 0.8333, 0.2355], ["N", 1.0, 0.3333, 0.2355], ["H", 0.3333, 1.0, 0.2573], ["H", 0.1667, 0.1667, 0.2573], ["H", 0.3333, 0.5, 0.2573], ["H", 0.5, 0.8333, 0.2573], ["H", 0.6667, 0.6667, 0.2573], ["H", 0.6667, 0.1667, 0.2573], ["H", 0.8333, 0.5, 0.2573], ["H", 0.0, 0.8333, 0.2573], ["H", 1.0, 0.3333, 0.2573], ["O", 0.1297, 0.5056, 0.7748], ["O", 0.7294, 0.355, 0.9618], ["Si", 0.6584, 0.8062, 0.7172], ["O", 0.8581, 0.6426, 0.9599], ["O", 0.582, 0.195, 0.8009], ["Ta", 0.3375, 0.1393, 0.8352], ["O", 0.3162, 0.6799, 0.9554], ["Ta", 0.4896, 0.9968, 0.7128], ["O", 0.2993, 0.2733, 0.6997], ["O", 0.1343, 0.7547, 0.8691], ["O", 0.2591, 0.639, 0.7292], ["O", 0.7937, 0.1198, 0.8287], ["O", 0.3171, 0.6466, 0.6365], ["O", 0.1761, 0.8429, 0.637], ["Si", 0.8896, 0.3472, 0.6507], ["O", 0.5297, 0.9426, 0.9499], ["O", 0.7122, 0.2964, 0.6444], ["O", 0.6109, 0.1865, 0.7265], ["O", 0.6831, 0.0807, 0.677], ["O", 0.729, 0.8105, 0.8064], ["Ta", 0.7576, 0.2608, 0.8155], ["O", 0.9865, 0.1064, 0.7948], ["Ta", 0.4201, 0.3867, 0.9288], ["O", 0.8829, 0.7239, 0.8345], ["N", 0.1983, 0.1852, 0.8456], ["O", 0.1598, 0.3661, 0.6356], ["Si", 0.7831, 0.7964, 0.8377], ["N", 0.0295, 0.7131, 0.7575], ["Ta", 0.6399, 0.2743, 0.8885], ["Ta", 0.5932, 0.3887, 0.7881], ["O", 0.4587, 0.1545, 0.8642], ["Ta", 0.9052, 0.161, 0.9102], ["O", 0.3053, 0.8584, 0.9161], ["O", 0.7569, 0.9705, 0.9159], ["O", 0.9544, 0.9908, 0.639], ["Si", 0.2899, 0.5008, 0.6505], ["O", 0.3688, 0.525, 0.8526], ["O", 0.5764, 0.6657, 0.6984], ["O", 0.7123, 0.1753, 0.9041], ["O", 0.5653, 0.5361, 0.9072], ["O", 0.291, 0.1867, 0.9561], ["Ta", 0.2822, 0.3759, 0.8266], ["Ta", 0.9761, 0.1342, 0.8349], ["O", 0.0547, 0.6277, 0.8103], ["O", 0.6699, 0.8224, 0.9637], ["O", 0.0877, 0.7089, 0.6992], ["Ta", 0.108, 0.55, 0.7032], ["O", 0.4847, 0.1397, 0.6805], ["Si", 0.1463, 0.7781, 0.9039], ["Si", 0.6162, 0.3346, 0.7311], ["O", 0.0943, 0.2506, 0.7416], ["N", 0.4698, 0.753, 0.9052], ["Ta", 0.4551, 0.4676, 0.6939], ["O", 0.9536, 0.386, 0.6816], ["Ta", 0.0694, 0.766, 0.8325], ["Ta", 0.2859, 0.9882, 0.6618], ["O", 0.494, 0.475, 0.9627], ["O", 0.0201, 0.505, 0.9647], ["O", 0.5695, 0.8875, 0.7225], ["Ta", 0.1232, 0.1448, 0.7132], ["Ta", 0.0483, 0.2933, 0.7801], ["Si", 0.5994, 0.1398, 0.6588], ["O", 0.7362, 0.3242, 0.8534], ["Ta", 0.1331, 0.8492, 0.7301], ["N", 0.4398, 0.484, 0.6494], ["O", 0.1694, 0.9886, 0.6905], ["O", 0.9666, 0.488, 0.6329], ["O", 0.1785, 0.9076, 0.9637], ["O", 0.8025, 0.1118, 0.9607], ["O", 0.8982, 0.9469, 0.8499], ["N", 0.8802, 0.3005, 0.7817], ["O", 0.9828, 0.4705, 0.7324], ["O", 0.9842, 0.354, 0.9219], ["Si", 0.6306, 0.722, 0.7794], ["N", 0.4334, 0.3163, 0.8157], ["O", 0.4951, 0.0363, 0.6346], ["O", 0.6178, 0.5675, 0.7844], ["O", 0.0848, 0.8825, 0.9103], ["O", 0.2778, 0.3965, 0.785], ["O", 0.7726, 0.4517, 0.9057], ["O", 0.873, 0.1991, 0.6371], ["O", 0.709, 0.7842, 0.7485], ["O", 0.2532, 0.5013, 0.6842], ["O", 0.7479, 0.4394, 0.7514], ["O", 0.9535, 0.1975, 0.8736], ["O", 0.1764, 0.3783, 0.964], ["O", 0.0024, 0.1422, 0.6861], ["Ta", 0.8297, 0.0165, 0.6629], ["Ta", 0.9522, 0.5225, 0.7713], ["N", 0.47, 0.7021, 0.7786], ["O", 0.0707, 0.6232, 0.9183], ["O", 0.6545, 0.7159, 0.8599], ["O", 0.7879, 0.9044, 0.6962], ["O", 0.6826, 0.8925, 0.6384], ["Ta", 0.4917, 0.6245, 0.8843], ["Si", 0.6906, 0.9579, 0.9471], ["Si", 0.4073, 0.8098, 0.9307], ["O", 0.3676, 0.8883, 0.6833], ["O", 0.4874, 0.2745, 0.9127], ["O", 0.0792, 0.9853, 0.7381], ["O", 0.3983, 0.491, 0.7319], ["N", 0.2976, 0.4546, 0.9123], ["N", 0.0915, 0.3373, 0.8236], ["Ta", 0.1692, 0.4847, 0.935], ["O", 0.3319, 0.9423, 0.7374], ["O", 0.9735, 0.9684, 0.9646], ["O", 0.0555, 0.1299, 0.9204], ["O", 0.4916, 0.3019, 0.7545], ["Ta", 0.3241, 0.5617, 0.759], ["Ta", 0.1214, 0.0147, 0.9408], ["Ta", 0.8717, 0.5032, 0.9409], ["O", 0.2117, 0.9465, 0.8209], ["O", 0.7874, 0.4563, 0.8027], ["O", 0.3103, 0.1367, 0.6384], ["O", 0.5896, 0.4127, 0.7038]]}, "definitions": "The barrier for holes is the channel's valence edge less the insulator's, and that for electrons is the insulator's conduction edge less the channel's. By our own rule, the glass's valence edge passes over one filled level for every 20 anions, which in oxides usually puts it 0.2 to 0.7 eV under the highest, and with nitrogen can put it further. Its conduction edge passes over up to as many empty levels that are spread over fewer than ten atoms.", "run_times": ["r²SCAN and HSE06 on the channel's crystal (4 atoms): 11 s on 16 vCPUs (Intel Xeon).", "melt, quench and vibrations of the glass with PET-MAD, 6 runs (107 atoms): 1,890 to 1,976 s each on 4 vCPUs (AMD EPYC).", "r²SCAN relaxation of the glass in the DFT code, 6 runs (107 atoms): 198 to 569 s each on 16 vCPUs (Intel Xeon).", "levels of the glass in the DFT code, once with HSE06 and twice with dielectric-dependent PBE0, 6 runs (107 atoms): 287 to 673 s each on 16 vCPUs (Intel Xeon).", "melt and quench of the insulator on the channel with PET-MAD, 10 runs (283 atoms): 1,094 to 1,608 s each on 16 vCPUs (AMD EPYC).", "r²SCAN relaxation of the stack in the DFT code, 10 runs (373 atoms): 420 to 761 s each on 16 vCPUs (Intel Xeon)."]}